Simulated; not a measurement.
{"formula": "Tb2DyYN4", "space_group": "P2/m", "property": "band gap", "method": {"name": "HSE06, without phonons or spin–orbit coupling", "program": "our DFT code", "known_error": "In our tests on six semiconductors with 4f electrons in the core, HSE06's gap was narrower than the measured one, mostly an edge of absorption, by 0.35 eV on average and by up to 0.6."}, "notes": ["Real 4f levels can lie within the gap, and absorb light below it.", "The remaining notes are on the crystal's structure and ground state.", "Tb and Dy are calculated as trivalent, with their 4f electrons held in the core, so those moments and levels are left out. Their PAW files are pslibrary's, regenerated with an added f projector that was set by agreement with VASP."], "values": {"band_gap_eV": 0.88, "gap_type": "direct", "valence_top_at": "Γ", "conduction_bottom_at": "Γ", "least_direct_gap_eV": 0.88}, "structure": {"cell": {"a": 6.013, "b": 3.471, "c": 6.012, "beta": 109.47}, "sites": [["Tb", "1a", 0, 0, 0], ["Tb", "1f", 0, 0.5, 0.5], ["Dy", "1e", 0.5, 0.5, 0], ["Y", "1g", 0.5, 0, 0.5], ["N", "2m", 0.2515, 0, 0.7507], ["N", "2n", 0.2513, 0.5, 0.2502]], "relaxed_in": "r²SCAN", "starting_structure": "a calculated one from the Alexandria database"}, "ground_state": {"method": "r²SCAN", "program": "our DFT code", "energy_above_hull_meV_per_atom": 1, "band_gap_eV": 0.39, "magnetic_order_without_4f_moments": "none"}, "run_times": {"this_property": ["Our DFT code, HSE06 single point with band energies (8 atoms, 128 k-points, bands at 1 k-point): 59 s on 16 vCPUs (Intel Xeon)."]}}